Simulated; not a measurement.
{"formula": "RbNaMg2P2", "space_group": "P4mm", "property": "band gap", "method": {"name": "HSE06, without phonons or spin–orbit coupling, but for the values that name the coupling", "program": "dft", "known_error": "In our tests on 150 semiconductors to which it gave 1 to 4 eV, HSE06 missed the measured gap by 0.3 eV on average, and was up to about 1 eV too narrow in ionic ones."}, "structure": {"cell": {"a": 4.368, "c": 7.762}, "sites": [["Rb", "1a", 0, 0, 0], ["Na", "1b", 0.5, 0.5, 0.3118], ["Mg", "2c", 0.5, 0, 0.6239], ["P", "1a", 0, 0, 0.4345], ["P", "1b", 0.5, 0.5, 0.8022]], "relaxed_in": "r²SCAN+rVV10", "starting_structure": "a calculated one from the Open Quantum Materials Database"}, "values": {"band_gap_eV": 1.96, "gap_type": "indirect", "valence_top_at": "Z", "conduction_bottom_at": "Γ", "least_direct_gap_eV": 2.01, "least_direct_gap_at": "Γ", "band_gap_with_spin_orbit_eV": 1.94}, "ground_state": {"method": "r²SCAN+rVV10", "program": "dft", "energy_above_hull_meV_per_atom": 36, "band_gap_eV": 1.72, "magnetic_order": "none"}, "notes_on_the_results": {"notes": ["The gap with spin–orbit coupling is HSE06's, less the 0.02 eV that the coupling takes from the gap in r²SCAN on this structure."]}, "run_times": {"this_property": ["HSE06 single point with band energies (6 atoms, 64 k-points, bands at 1 k-point): 6 s on 16 vCPUs (AMD EPYC).", "r²SCAN single point, 2 runs (6 atoms): 7 s (64 k-points) and 10 s (294 k-points) on 4 vCPUs (Intel Xeon).", "r²SCAN single point with band energies, 2 runs (6 atoms, 64 k-points): 8 s (bands at 23 k-points) and 12 s (bands at 64 k-points) on 4 vCPUs (Intel Xeon).", "r²SCAN+SOC single point with band energies (6 atoms, 64 k-points, with a search for the band edges over many further k-points): 10 s on 16 vCPUs (Intel Xeon).", "Together these used 6.7 vCPU-minutes.", "Of these, the runs added for a study of the band edges with spin–orbit coupling (methods run: r²SCAN, r²SCAN+SOC) used 5.1 vCPU-minutes.", "A calculation may also rest on runs that weren't added for it."]}}